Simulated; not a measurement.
{"formula": "CrMnPd4Ga2", "space_group": "P4/mmm", "property": "plasma frequency and Fermi velocity", "method": {"name": "r²SCAN", "program": "The DFT code and BoltzTraP2 26.3.1", "known_error": "In our tests on 28 metals, its plasma frequencies missed the measured ones by 13% in the median and were mostly too high, most of all in the magnets Fe and FeSn, at 1.7 and 2.6 times the measured."}, "notes": ["BoltzTraP2 interpolated the bands from 405 irreducible k-points. The sums over the Fermi surface are at 300 K, without spin–orbit coupling. The plasma frequency is Drude's, unscreened. All electrons are taken to have one mean free path λ, which isn't calculated. Correlations that make electrons heavier are left out.", "These are the figures of the magnetic order that is given, and can change much with that order.", "The remaining notes are on the crystal's structure and ground state.", "r²SCAN puts the magnetic metals Cr, Fe and Co too low in energy beside many of their compounds, so one that has been made can seem unstable, most of all where that element is among its competing phases.", "r²SCAN can give a metal moments that are too large, or that the real one lacks, and can choose the wrong order."], "caution": "The crystal's structure or ground state is in some doubt; see the notes after the results.", "values": {"plasma_frequency_eV": 4.23, "rms_fermi_velocity_1e5_m_per_s": 5.43, "resistivity_times_mean_free_path_1e-16_ohm_m2": 16.7, "lowest_plasma_frequency_eV": 4.06, "highest_plasma_frequency_eV": 4.55, "resistivity_times_mean_free_path_along_best_axis_1e-16_ohm_m2": 16.3, "resistivity_times_mean_free_path_along_worst_axis_1e-16_ohm_m2": 17.4, "spin_polarisation_of_current_percent": 54}, "structure": {"cell": {"a": 4.045, "c": 7.129}, "sites": [["Cr", "1a", 0, 0, 0], ["Mn", "1d", 0.5, 0.5, 0.5], ["Pd", "4i", 0, 0.5, 0.2534], ["Ga", "1b", 0, 0, 0.5], ["Ga", "1c", 0.5, 0.5, 0]], "relaxed_in": "r²SCAN", "starting_structure": "a calculated one from the Open Quantum Materials Database"}, "ground_state": {"method": "r²SCAN", "program": "dft", "energy_above_hull_meV_per_atom": 25, "magnetic_order": "ferrimagnetic"}, "notes_on_the_results": {"notes": ["The plasma frequency is 4.06 eV in the ab plane and 4.55 along c, with a root mean square of 4.23.", "The resistivity times λ is 16.3 × 10⁻¹⁶ Ω m² in the ab plane and 17.4 along c, with a harmonic mean of 16.7.", "The mean plasma frequency is 3.71 eV for the majority spin and 2.04 eV for the minority spin, which add in squares. In these sums the two spins have 0.18 and 0.16 states per eV and atom, with root-mean-square velocities of 6.57 and 3.79 × 10⁵ m/s. With one relaxation time, the current's spin polarisation is 54%, in favour of the majority spin.", "The remaining notes are on the crystal's structure and ground state.", "The crystal's relaxation moved far from the starting structure."]}, "run_times": {"this_property": ["r²SCAN single point with band energies, 5 runs (8 atoms, 720 k-points, spin-polarised): from 7 s (bands at 75 k-points) to 34 s (bands at 320 k-points) on 16 vCPUs, summing to 99 s.", "BoltzTraP2, band interpolation and Boltzmann transport, 3 runs (8 atoms, 10 bands): from 14 s (75 irreducible k-points) to 21 s (405 irreducible k-points) on 4 vCPUs (AMD EPYC), summing to 49 s.", "Together these used 30 vCPU-minutes."]}}